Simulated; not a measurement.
{"material": "PtCoO₂ on diamond(110)", "family": "contacts to diamond", "design": {"semiconductor": "diamond", "face": "(110)", "contact": "PtCoO2", "termination": null}, "name": "PtCoO₂ on diamond(110)", "semiconductor": "diamond", "semiconductor_face": "(110)", "contact": "PtCoO2", "contact_structure": "delafossite", "contact_space_group": "R-3m", "spin": "none, so any magnetic order is left out", "terminating_element": null, "segregated_element": null, "method": "Periodic cells of alternating semiconductor and contact, each with two interfaces and its own orientation of the contact, which takes the strain. The learned potential PET-MAD chose each cell's endings and arrangement. Our DFT code then relaxed all but the semiconductor's middle in r²SCAN (PAW, 480 eV). A barrier joins r²SCAN's Fermi level to the bulk's HSE06 band edges through the electrostatic potential in that middle, with spin–orbit coupling in the valence edge. It and the interface energy are means of the cell's two interfaces. The interface energy is against the bulk semiconductor and the strained contact, whose strain energy is the learned potential's, at the chemical potentials given, which are in the middle of any range that is left free, and against the pure element for any added atoms. That with no reservoir has each cell at the potentials that favour it least, of those that the two crystals allow. A relaxation has settled once its forces are under 0.12 eV/Å and the next step promises under 0.03 eV, or once they are under 0.35 eV/Å and two steps have gained under 0.03 eV.", "check_against_measurements": {"summary": "This method failed its comparison with measurements on such contacts. Against published hole barriers of 38 contacts on bare or terminated diamond, it was 0.62 eV off (root mean square), and 0.31 eV too high on average. The difference between two contacts or terminations was 0.66 eV off, which ties with the 0.67 eV of predicting none. Compounds and interface energies are unchecked. That comparison came before terminated faces were made to keep their order, and a rerun of most of those cases was no better. The calculated gap is 5.30 eV, against a measured 5.47 (as quoted by Baumann and Nemanich, Journal of Applied Physics 83, 2072, 1998). So these values are this method's, and aren't known to be a real contact's.", "properties": {}}, "notes": ["with one cell, the barrier is that of the arrangement found, and another search could give a different one", "every interface is clean and at 0 K; the search lets the outer 3 to 4 Å of each crystal mix, which for a reactive metal can take up most or all of the contact, as that may be only 11 Å thick", "the search is short and can miss the lowest arrangement, and the barriers have no image lowering or band bending", "the k-mesh is shifted to leave out the zone's centre, so states at a band's very edge aren't sampled; a negative barrier means that the Fermi level lies in the band, and its size is rough", "VASP supplied the band edges' small steps from the k-mesh to the true extrema, and the spin–orbit shift"], "electron_barrier_eV": 3.05, "hole_barrier_eV": 2.24, "hse06_band_gap_eV": 5.3, "interface_energy_J_per_m2": 3.17, "interface_energy_with_no_reservoir_J_per_m2": 6.07, "values_are": "means over the cells", "cells_without_a_result": 0, "barrier_standard_error_eV": 0.36, "barrier_standard_error_is": "from the difference between a cell's two interfaces", "chemical_potentials_against_the_elements_eV": {"C": 0.0, "Pt": -1.44, "Co": -1.44, "O": -0.72}, "cells": [{"contact_face": "(0001)", "contact_strains_percent": [3.0, 0.9], "area_angstrom2": 35.9, "formula": "C106Co15O34Pt10", "electron_barrier_eV": 3.05, "hole_barrier_eV": 2.24, "interface_energy_J_per_m2": 3.17, "rough_electron_barriers_at_the_semiconductors_upper_and_lower_faces_from_the_field_in_its_middle_eV": [2.7, 3.41], "k_mesh": [6, 4, 1], "largest_force_eV_per_angstrom": 0.133, "relaxation_settled": true, "thickest_mixed_layer_angstrom": 0.2, "contact_atoms": 59, "contact_atoms_over_3.6_angstrom_from_the_semiconductors": 31, "structure_from_the_learned_potential": {"lattice_angstrom": [[-5.035, 0.0, 0.0], [-2.518, -7.121, 0.0], [-2.566, -2.346, 32.982]], "species": ["O", "O", "O", "O", "O", "Co", "Co", "Co", "Co", "Co", "O", "O", "O", "O", "O", "C", "C", "C", "C", "O", "O", "C", "C", "C", "C", "C", "C", "C", "C", "C", "C", "C", "C", "C", "C", "C", "C", "C", "C", "C", "C", "C", "C", "C", "C", "C", "C", "C", "C", "C", "C", "C", "C", "C", "C", "C", "C", "C", "C", "C", "C", "C", "C", "C", "C", "C", "C", "C", "C", "C", "C", "C", "C", "C", "C", "C", "C", "C", "C", "C", "C", "C", "C", "C", "C", "C", "C", "C", "C", "C", "C", "C", "C", "C", "C", "C", "C", "C", "C", "C", "C", "C", "C", "C", "C", "C", "C", "C", "C", "C", "C", "C", "C", "C", "C", "C", "C", "C", "C", "O", "O", "C", "C", "C", "C", "O", "O", "O", "O", "O", "Co", "Co", "Co", "Co", "Co", "O", "O", "O", "O", "O", "Pt", "Pt", "Pt", "Pt", "Pt", "O", "O", "O", "O", "O", "Co", "Co", "Co", "Co", "Co", "O", "O", "O", "O", "O", "Pt", "Pt", "Pt", "Pt", "Pt"], "cartesian_positions_angstrom": [[-6.451, -4.946, -11.533], [-3.934, -3.553, -11.523], [-3.96, -6.472, -11.49], [-3.922, -0.722, -11.441], [-1.434, -2.077, -11.41], [-2.272, -6.355, -10.612], [-4.727, -5.009, -10.612], [-2.298, -3.582, -10.567], [-4.801, -2.12, -10.557], [-2.291, -0.688, -10.44], [-3.122, -5.023, -9.763], [-5.444, -3.685, -9.543], [-3.296, -2.183, -9.408], [-5.749, -6.281, -9.388], [-0.444, -0.42, -9.306], [-5.085, -3.379, -8.203], [-6.265, -6.41, -8.125], [-3.682, -2.737, -8.142], [-7.54, -7.104, -8.101], [-1.006, -2.39, -8.06], [-2.728, -3.71, -7.999], [-5.037, -4.482, -7.021], [-6.268, -5.363, -6.992], [-3.737, -1.752, -6.925], [-2.576, -4.524, -6.898], [-2.539, -0.866, -6.9], [-1.224, -1.692, -6.884], [-5.035, -0.843, -6.871], [-3.769, -5.377, -6.881], [-5.035, -3.566, -5.693], [-2.522, 0.002, -5.673], [-3.774, -2.684, -5.672], [-3.787, -6.235, -5.671], [-1.26, -2.673, -5.67], [-6.283, -6.215, -5.664], [-2.513, -3.574, -5.652], [-7.538, -7.095, -5.639], [-3.779, -1.784, -4.406], [-5.036, -4.45, -4.414], [-5.032, -0.887, -4.402], [-2.514, -4.453, -4.399], [-6.288, -5.335, -4.409], [-2.521, -0.895, -4.402], [-1.258, -1.782, -4.406], [-3.78, -5.338, -4.397], [-5.036, -3.561, -3.147], [-6.294, -6.231, -3.147], [-2.518, -3.561, -3.147], [-3.777, -6.231, -3.147], [-2.518, 0.0, -3.147], [-3.777, -2.67, -3.147], [0.0, 0.0, -3.147], [-1.259, -2.67, -3.147], [-3.777, -1.78, -1.888], [-5.036, -4.451, -1.888], [-1.259, -1.78, -1.888], [-2.518, -4.451, -1.888], [-3.777, -5.341, -1.888], [-2.518, -0.89, -1.888], [-6.294, -5.341, -1.888], [-5.036, -0.89, -1.888], [-2.518, 0.0, -0.629], [-3.777, -2.67, -0.629], [0.0, 0.0, -0.629], [-1.259, -2.67, -0.629], [-2.518, -3.561, -0.629], [-3.777, -6.231, -0.629], [-5.036, -3.561, -0.629], [-6.294, -6.231, -0.629], [-3.777, -5.341, 0.629], [-2.518, -0.89, 0.629], [-6.294, -5.341, 0.629], [-5.036, -0.89, 0.629], [-1.259, -1.78, 0.629], [-2.518, -4.451, 0.629], [-3.777, -1.78, 0.629], [-5.036, -4.451, 0.629], [-2.518, -3.561, 1.888], [-3.777, -6.231, 1.888], [-5.036, -3.561, 1.888], [-6.294, -6.231, 1.888], [0.0, 0.0, 1.888], [-1.259, -2.67, 1.888], [-2.518, 0.0, 1.888], [-3.777, -2.67, 1.888], [-1.259, -1.78, 3.147], [-2.518, -4.451, 3.147], [-3.777, -1.78, 3.147], [-5.036, -4.451, 3.147], [-6.294, -5.341, 3.147], [-5.036, -0.89, 3.147], [-3.777, -5.341, 3.147], [-2.518, -0.89, 3.147], [-7.556, -7.117, 4.393], [-3.78, -2.668, 4.397], [-5.032, -7.124, 4.408], [-2.519, -3.558, 4.403], [-6.292, -6.23, 4.4], [-5.038, -3.552, 4.411], [-3.779, -6.23, 4.41], [-1.26, -2.674, 4.419], [-5.037, -0.878, 5.637], [-3.798, -1.784, 5.642], [-2.519, -4.445, 5.659], [-6.278, -5.327, 5.649], [-3.778, -5.321, 5.671], [-2.497, -0.923, 5.665], [-5.043, -4.441, 5.678], [-1.254, -1.797, 5.699], [-6.22, -6.26, 6.848], [-7.523, -7.054, 6.889], [-3.819, -2.702, 6.898], [-2.588, -3.552, 6.913], [-4.992, -7.132, 6.9], [-3.737, -6.215, 6.932], [-5.083, -3.592, 7.005], [-1.292, -2.71, 7.032], [-3.819, -1.664, 7.94], [-4.981, -0.935, 7.95], [-2.741, -4.295, 8.073], [-6.075, -5.591, 8.051], [-3.695, -5.273, 8.193], [-2.579, -0.9, 8.198], [-1.216, -1.645, 8.248], [-5.101, -4.643, 8.239], [-3.324, -5.833, 9.473], [-2.919, -0.335, 9.52], [-5.437, -4.3, 9.577], [-0.851, -1.804, 9.666], [-3.15, -3.022, 9.896], [-6.468, -5.886, 10.587], [-1.455, -0.218, 10.634], [-3.951, -1.636, 10.705], [-3.951, -4.438, 10.726], [-1.524, -3.078, 10.742], [-4.82, -0.148, 11.537], [-4.836, -5.926, 11.561], [-2.285, -4.552, 11.632], [-2.297, -1.608, 11.649], [-4.822, -3.032, 11.657], [-4.829, -5.918, 13.588], [-2.283, -4.511, 13.626], [-4.801, -3.048, 13.639], [-2.297, -1.632, 13.628], [-4.824, -0.189, 13.578], [-4.814, -5.904, 15.593], [-2.288, -4.478, 15.617], [-4.805, -3.061, 15.627], [-2.292, -1.644, 15.61], [-4.82, -0.214, 15.587], [-5.657, -4.485, 16.564], [-3.138, -3.06, 16.57], [-0.625, -1.636, 16.559], [-3.145, -0.213, 16.54], [-3.142, -5.908, 16.546], [-1.465, -3.059, 17.524], [-3.989, -1.629, 17.504], [-1.478, -0.203, 17.485], [-6.509, -5.915, 17.495], [-3.983, -4.488, 17.52], [-1.48, -0.188, 19.471], [-6.505, -5.912, 19.481], [-3.989, -4.461, 19.53], [-1.454, -3.067, 19.523], [-4.001, -1.662, 19.493]]}, "structure_relaxed_in_r2scan": {"lattice_angstrom": [[-5.035, 0.0, 0.0], [-2.518, -7.121, 0.0], [-2.544, -2.34, 33.001]], "species": ["O", "O", "O", "O", "O", "Co", "Co", "Co", "Co", "Co", "O", "O", "O", "O", "O", "C", "C", "C", "C", "O", "O", "C", "C", "C", "C", "C", "C", "C", "C", "C", "C", "C", "C", "C", "C", "C", "C", "C", "C", "C", "C", "C", "C", "C", "C", "C", "C", "C", "C", "C", "C", "C", "C", "C", "C", "C", "C", "C", "C", "C", "C", "C", "C", "C", "C", "C", "C", "C", "C", "C", "C", "C", "C", "C", "C", "C", "C", "C", "C", "C", "C", "C", "C", "C", "C", "C", "C", "C", "C", "C", "C", "C", "C", "C", "C", "C", "C", "C", "C", "C", "C", "C", "C", "C", "C", "C", "C", "C", "C", "C", "C", "C", "C", "C", "C", "C", "C", "C", "C", "O", "O", "C", "C", "C", "C", "O", "O", "O", "O", "O", "Co", "Co", "Co", "Co", "Co", "O", "O", "O", "O", "O", "Pt", "Pt", "Pt", "Pt", "Pt", "O", "O", "O", "O", "O", "Co", "Co", "Co", "Co", "Co", "O", "O", "O", "O", "O", "Pt", "Pt", "Pt", "Pt", "Pt"], "cartesian_positions_angstrom": [[-6.456, -4.957, -11.545], [-3.945, -3.572, -11.543], [-3.974, -6.486, -11.512], [-3.94, -0.735, -11.457], [-1.462, -2.091, -11.416], [-2.285, -6.365, -10.629], [-4.734, -5.021, -10.624], [-2.311, -3.598, -10.573], [-4.834, -2.128, -10.559], [-2.312, -0.692, -10.44], [-3.132, -5.037, -9.78], [-5.452, -3.706, -9.537], [-3.324, -2.194, -9.418], [-5.759, -6.3, -9.412], [-0.47, -0.429, -9.324], [-5.083, -3.387, -8.21], [-6.28, -6.415, -8.138], [-3.685, -2.742, -8.151], [-7.562, -7.093, -8.116], [-1.007, -2.39, -8.066], [-2.719, -3.709, -8.005], [-5.036, -4.488, -7.024], [-6.274, -5.362, -6.998], [-3.753, -1.76, -6.93], [-2.569, -4.514, -6.898], [-2.554, -0.873, -6.895], [-1.234, -1.698, -6.891], [-5.042, -0.849, -6.887], [-3.76, -5.388, -6.89], [-5.037, -3.569, -5.698], [-2.526, -0.0, -5.666], [-3.777, -2.686, -5.675], [-3.787, -6.242, -5.664], [-1.262, -2.672, -5.669], [-6.287, -6.218, -5.666], [-2.516, -3.574, -5.657], [-7.542, -7.102, -5.646], [-3.778, -1.786, -4.409], [-5.036, -4.452, -4.417], [-5.03, -0.889, -4.403], [-2.518, -4.451, -4.4], [-6.292, -5.335, -4.411], [-2.522, -0.895, -4.401], [-1.258, -1.78, -4.406], [-3.78, -5.343, -4.402], [-5.036, -3.561, -3.147], [-6.294, -6.231, -3.147], [-2.518, -3.561, -3.147], [-3.777, -6.231, -3.147], [-2.518, 0.0, -3.147], [-3.777, -2.67, -3.147], [0.0, 0.0, -3.147], [-1.259, -2.67, -3.147], [-3.777, -1.78, -1.888], [-5.036, -4.451, -1.888], [-1.259, -1.78, -1.888], [-2.518, -4.451, -1.888], [-3.777, -5.341, -1.888], [-2.518, -0.89, -1.888], [-6.294, -5.341, -1.888], [-5.036, -0.89, -1.888], [-2.518, 0.0, -0.629], [-3.777, -2.67, -0.629], [0.0, 0.0, -0.629], [-1.259, -2.67, -0.629], [-2.518, -3.561, -0.629], [-3.777, -6.231, -0.629], [-5.036, -3.561, -0.629], [-6.294, -6.231, -0.629], [-3.777, -5.341, 0.629], [-2.518, -0.89, 0.629], [-6.294, -5.341, 0.629], [-5.036, -0.89, 0.629], [-1.259, -1.78, 0.629], [-2.518, -4.451, 0.629], [-3.777, -1.78, 0.629], [-5.036, -4.451, 0.629], [-2.518, -3.561, 1.888], [-3.777, -6.231, 1.888], [-5.036, -3.561, 1.888], [-6.294, -6.231, 1.888], [0.0, 0.0, 1.888], [-1.259, -2.67, 1.888], [-2.518, 0.0, 1.888], [-3.777, -2.67, 1.888], [-1.259, -1.78, 3.147], [-2.518, -4.451, 3.147], [-3.777, -1.78, 3.147], [-5.036, -4.451, 3.147], [-6.294, -5.341, 3.147], [-5.036, -0.89, 3.147], [-3.777, -5.341, 3.147], [-2.518, -0.89, 3.147], [-7.558, -7.118, 4.396], [-3.78, -2.669, 4.402], [-5.031, -7.129, 4.409], [-2.518, -3.557, 4.404], [-6.292, -6.234, 4.399], [-5.036, -3.557, 4.414], [-3.78, -6.229, 4.408], [-1.256, -2.674, 4.419], [-5.033, -0.88, 5.644], [-3.797, -1.779, 5.648], [-2.523, -4.446, 5.656], [-6.285, -5.333, 5.645], [-3.776, -5.328, 5.671], [-2.5, -0.913, 5.674], [-5.047, -4.45, 5.677], [-1.256, -1.795, 5.697], [-6.212, -6.25, 6.849], [-7.51, -7.043, 6.907], [-3.833, -2.71, 6.923], [-2.594, -3.558, 6.912], [-4.983, -7.118, 6.909], [-3.729, -6.205, 6.939], [-5.092, -3.601, 6.999], [-1.299, -2.714, 7.028], [-3.826, -1.677, 7.956], [-4.984, -0.926, 7.951], [-2.745, -4.289, 8.067], [-6.066, -5.6, 8.052], [-3.697, -5.279, 8.209], [-2.582, -0.89, 8.178], [-1.219, -1.656, 8.225], [-5.1, -4.645, 8.25], [-3.326, -5.818, 9.47], [-2.904, -0.334, 9.51], [-5.438, -4.308, 9.577], [-0.862, -1.826, 9.639], [-3.16, -3.016, 9.906], [-6.467, -5.879, 10.591], [-1.442, -0.219, 10.639], [-3.961, -1.636, 10.717], [-3.958, -4.431, 10.743], [-1.542, -3.078, 10.758], [-4.812, -0.144, 11.542], [-4.827, -5.928, 11.574], [-2.298, -4.548, 11.648], [-2.301, -1.607, 11.668], [-4.841, -3.027, 11.673], [-4.82, -5.917, 13.596], [-2.292, -4.513, 13.639], [-4.812, -3.045, 13.65], [-2.298, -1.631, 13.64], [-4.81, -0.177, 13.587], [-4.813, -5.903, 15.601], [-2.29, -4.478, 15.63], [-4.806, -3.061, 15.637], [-2.294, -1.642, 15.628], [-4.814, -0.211, 15.593], [-5.656, -4.483, 16.572], [-3.139, -3.06, 16.581], [-0.622, -1.635, 16.564], [-3.142, -0.209, 16.549], [-3.142, -5.907, 16.554], [-1.466, -3.057, 17.528], [-3.987, -1.629, 17.507], [-1.473, -0.207, 17.49], [-6.509, -5.911, 17.495], [-3.984, -4.49, 17.531], [-1.465, -0.183, 19.477], [-6.496, -5.922, 19.487], [-3.995, -4.459, 19.539], [-1.455, -3.066, 19.528], [-3.995, -1.668, 19.496]]}}], "notes_on_the_results": {"notes": ["the search could add or remove atoms at the chemical potentials given, as if from a reservoir, and the interface energy includes what that gained; had the two crystals been their only source, with pure elements left over, the same cells would give 6.07 J/m², or less if those elements reacted in turn"]}, "run_times": ["structure search with the learned potential PET-MAD (165 atoms): 717 s on 16 vCPUs (Intel Xeon).", "r²SCAN relaxation in our DFT code (165 atoms): 430 s on 16 vCPUs (Intel Xeon).", "r²SCAN single point in our DFT code (165 atoms): 1,138 s on 16 vCPUs (Intel Xeon)."]}